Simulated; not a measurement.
{"material": "Hf0.5Zr0.5O2 with Ca on 3.12% of the cation sites and compensating vacancies on 1.56% of the O sites, stress-free", "series": ["Hf0.5Zr0.5O2 with 1 X on cation sites and 1 anion vacancy, in a cell of 32 formula units, stress-free: the element X changes", "Fluorite oxides with 1 Ca on cation sites and 1 anion vacancy, in a cell of 32 formula units, stress-free: the host changes", "Hf0.5Zr0.5O2 with n Ca on cation sites and n anion vacancies, in a cell of 32 formula units, stress-free: the number n changes"], "method": "Plane-wave PAW DFT in our DFT code, with static nuclei, in a neutral periodic cell of 32 formula units, Zr16Hf15CaO63. Structures were searched with the learned potential PET-MAD, which also proposed the steps, and relaxed on r²SCAN+rVV10's forces at the k-point (¼, ¼, ¼). Values in r²SCAN, PBEsol and LDA are each relaxed again in that functional, on its own lattice, and HSE06's are single points on the r²SCAN+rVV10 structures. Energies, gaps and charges are taken on four k-points that include Γ, after a search for lower electronic states, which also tries spin in the main method, and in the others if the gap is narrow. A gap is between the last filled and the first empty level there, a defect's included. The smooth cutoff is centred at 570 eV, or 510 eV in HSE06. The cell's edges are free and its angles held, but for the monoclinic phase's own. The polar phase's long axis is a, its polar and spacer layers alternate along b, and its polar axis is c. Space groups are those of the pure oxides. Each phase was tested for a plateau by relaxing its atoms further, towards 0.001 eV/Å, and then its cell if they moved, and any fall of over 0.5 meV per formula unit was kept. The cations are in one fixed quasi-random arrangement. Coordinations are Hoppe's effective ones, with their weighted bond lengths. PET-MAD tried each compensating vacancy or guest anion on each site in turn, separately in each stress-free phase. The search for the tetragonal phase leans against forms in which Hf and Zr lose their eighth bond, and of two searches for a sevenfold phase, one that keeps it whole is preferred to one that half collapses. Two cells' levels are lined up by the mean electrostatic potential at their O atoms. There is no vibrational, surface or interface energy.", "known_errors": ["The checks against measurements give mean differences, for r²SCAN+rVV10 unless another method is named. Our marks were set beforehand. A value's is in brackets, and changes between compositions or stresses have to be within 50% of their size, with 80% going the right way.", "The polar phase's lattice constants, against measured ones of HfO2 with Ce, Y or Zr and of ZrO2: 0.6% off on 16 values (mark 1%). This met our marks.", "The HSE06 gap, against a film of Hf0.5Zr0.5O2: 6% too high on 1 value (mark 10%). This met our marks.", "The tetragonal phase's energy over the monoclinic's at 0 K, against the heats of that change in hot HfO2 and ZrO2: 28% too high on 2 values (mark 30%); the change is 98% off. This missed our marks.", "Whether the dopants with which one lab found a high remanent polarisation (Y, La, Sr, Ba, Nd, Sm and Er) favour polar over monoclinic HfO2, at 6.25%, more than those with a low one (Al, Ga, In, Mg, Co and Ni): 42 of 42 pairs go the right way. This met our marks. The order within either group wasn't tested.", "Which way HfO2's phases move with more Y, Sr, Ba, Mg or Ce, against experiment: 5 of 6 go the right way. This met our marks. The wrong one is Mg's.", "Other dopants weren't checked, nor the effects of vacancies or strain.", "VASP's r²SCAN+rVV10 differs by 6% on 23 energies (of 36 meV per formula unit on average).", "In undoped crystals, on 33 energies (of 47 meV per formula unit on average), the differences from the RPA are 6% for r²SCAN+rVV10, 33% for r²SCAN, 13% for PBEsol, 35% for LDA and 50% for HSE06.", "A doped cell's stress-free phases are searched twice, the second time harder. So a lower form may remain.", "Another quasi-random arrangement of the dopants changed 84 energies between phases by 24% on average, and 28 meV per formula unit at most."], "energy_over_the_polar_phase_meV_per_formula_unit": {"monoclinic (P2₁/c)": {"r²SCAN+rVV10": -32.0, "r²SCAN": -48.5, "PBEsol": -49.1, "LDA": -36.7, "HSE06": -59.7, "methods_agree_on_the_sign": "yes"}, "antipolar orthorhombic (Pbca)": {"r²SCAN+rVV10": -14.7, "r²SCAN": -11.6, "PBEsol": -11.9, "LDA": -13.4, "HSE06": -9.1, "methods_agree_on_the_sign": "yes"}, "tetragonal (P4₂/nmc)": {"r²SCAN+rVV10": 35.3, "r²SCAN": 39.1, "PBEsol": 33.5, "LDA": 20.0, "HSE06": 37.4, "methods_agree_on_the_sign": "yes"}}, "lowest_of_these": {"r²SCAN+rVV10": "monoclinic", "r²SCAN": "monoclinic", "PBEsol": "monoclinic", "LDA": "monoclinic", "HSE06": "monoclinic"}, "changes": {"from": "Hf0.5Zr0.5O2, stress-free", "the monoclinic (P2₁/c) phase's energy over the polar phase's, in meV per formula unit": {"r²SCAN+rVV10": 6.9, "r²SCAN": 7.2, "PBEsol": 7.3, "LDA": 7.5, "HSE06": 5.9, "methods_agree_on_the_sign": "yes"}, "the antipolar orthorhombic (Pbca) phase's energy over the polar phase's, in meV per formula unit": {"r²SCAN+rVV10": 2.1, "r²SCAN": 1.4, "PBEsol": 2.1, "LDA": 2.5, "HSE06": 1.4, "methods_agree_on_the_sign": "too close to tell"}, "the tetragonal (P4₂/nmc) phase's energy over the polar phase's, in meV per formula unit": {"r²SCAN+rVV10": -18.6, "r²SCAN": -17.3, "PBEsol": -17.0, "LDA": -19.2, "HSE06": -16.8, "methods_agree_on_the_sign": "yes"}, "the polar phase's gap, in eV": {"r²SCAN+rVV10": -0.62, "r²SCAN": -0.54, "PBEsol": -0.47, "LDA": -0.52, "HSE06": -0.61, "methods_agree_on_the_sign": "yes"}, "the polar phase's last filled and first empty levels, in eV": {"HSE06": [0.01, -0.6]}}, "phases": {"polar orthorhombic (Pca2₁)": {"search": "PET-MAD relaxed 91 starts, of which 91 kept this phase, and r²SCAN+rVV10 refined 6.", "r²SCAN+rVV10": {"a_b_c_A": [5.253, 5.045, 5.084], "volume_per_cation_site_A3": 33.68, "by_element": {"Ca": {"coordination": 6.0, "bond_A": 2.298, "bader_charge_e": 1.58}, "Hf": {"coordination": 6.7, "bond_A": 2.129, "bader_charge_e": 2.73}, "Zr": {"coordination": 6.6, "bond_A": 2.143, "bader_charge_e": 2.69}, "O": {"coordination": 3.4, "bond_A": 2.137, "bader_charge_e": -1.36}}, "mean_anion_shifts_from_fluorite_A": {"tetragonal_along_a": 0.343, "polar_along_c": 0.274, "antipolar_along_c": 0.27}, "rms_shift_from_the_pure_phase_A": 0.09}, "r²SCAN": {"a_b_c_A": [5.269, 5.056, 5.099]}, "PBEsol": {"a_b_c_A": [5.245, 5.039, 5.077]}, "LDA": {"a_b_c_A": [5.199, 5.001, 5.035]}, "gap_eV": {"r²SCAN+rVV10": 3.96, "r²SCAN": 4.04, "PBEsol": 3.56, "LDA": 3.53, "HSE06": 5.11}, "lowest_sites_found": [{"what": "anion vacancy", "bonded_sites": ["Ca", "Hf", "Zr"], "nearest_dopant_A": 2.0}]}, "monoclinic (P2₁/c)": {"search": "PET-MAD relaxed 91 starts, of which 91 kept this phase, and r²SCAN+rVV10 refined 10.", "r²SCAN+rVV10": {"a_b_c_A": [5.292, 5.123, 5.209], "angles_deg": [90.0, 90.0, 99.3], "volume_per_cation_site_A3": 34.85, "by_element": {"Ca": {"coordination": 5.9, "bond_A": 2.27, "bader_charge_e": 1.57}, "Hf": {"coordination": 6.7, "bond_A": 2.124, "bader_charge_e": 2.72}, "Zr": {"coordination": 6.6, "bond_A": 2.138, "bader_charge_e": 2.68}, "O": {"coordination": 3.4, "bond_A": 2.135, "bader_charge_e": -1.35}}}, "r²SCAN": {"a_b_c_A": [5.324, 5.147, 5.205], "angles_deg": [90.0, 90.0, 99.5]}, "PBEsol": {"a_b_c_A": [5.299, 5.127, 5.194], "angles_deg": [90.0, 90.0, 99.7]}, "LDA": {"a_b_c_A": [5.242, 5.08, 5.163], "angles_deg": [90.0, 90.0, 99.6]}, "gap_eV": {"r²SCAN+rVV10": 4.19, "r²SCAN": 4.26, "PBEsol": 3.74, "LDA": 3.69, "HSE06": 5.32}, "last_filled_and_first_empty_levels'_shifts_from_the_polar_phase_eV": {"HSE06": [0.02, 0.23]}, "lowest_sites_found": [{"what": "anion vacancy", "bonded_sites": ["Ca", "Hf", "Zr"], "nearest_dopant_A": 2.1}]}, "antipolar orthorhombic (Pbca)": {"search": "PET-MAD relaxed 91 starts, of which 91 kept this phase, and r²SCAN+rVV10 refined 4.", "r²SCAN+rVV10": {"a_b_c_A": [5.246, 5.016, 5.088], "volume_per_cation_site_A3": 33.48, "by_element": {"Ca": {"coordination": 6.0, "bond_A": 2.303, "bader_charge_e": 1.58}, "Hf": {"coordination": 6.7, "bond_A": 2.128, "bader_charge_e": 2.73}, "Zr": {"coordination": 6.7, "bond_A": 2.147, "bader_charge_e": 2.69}, "O": {"coordination": 3.4, "bond_A": 2.138, "bader_charge_e": -1.36}}}, "r²SCAN": {"a_b_c_A": [5.256, 5.031, 5.103]}, "PBEsol": {"a_b_c_A": [5.239, 5.011, 5.081]}, "LDA": {"a_b_c_A": [5.199, 4.972, 5.038]}, "gap_eV": {"r²SCAN+rVV10": 4.28, "r²SCAN": 4.36, "PBEsol": 3.81, "LDA": 3.76, "HSE06": 5.43}, "last_filled_and_first_empty_levels'_shifts_from_the_polar_phase_eV": {"HSE06": [-0.11, 0.21]}, "lowest_sites_found": [{"what": "anion vacancy", "bonded_sites": ["Ca", "Hf", "Hf"], "nearest_dopant_A": 2.0}]}, "tetragonal (P4₂/nmc)": {"search": "PET-MAD relaxed 91 starts, of which 91 kept this phase, and r²SCAN+rVV10 refined 16.", "r²SCAN+rVV10": {"a_b_c_A": [5.177, 5.075, 5.076], "volume_per_cation_site_A3": 33.34, "by_element": {"Ca": {"coordination": 6.7, "bond_A": 2.32, "bader_charge_e": 1.58}, "Hf": {"coordination": 6.5, "bond_A": 2.134, "bader_charge_e": 2.73}, "Zr": {"coordination": 6.7, "bond_A": 2.157, "bader_charge_e": 2.7}, "O": {"coordination": 3.4, "bond_A": 2.149, "bader_charge_e": -1.36}}, "rms_shift_from_the_pure_phase_A": 0.12, "share_of_Hf_and_Zr_with_eight_bonds_of_those_that_vacancies_allow": 1.0}, "r²SCAN": {"a_b_c_A": [5.202, 5.087, 5.088]}, "PBEsol": {"a_b_c_A": [5.163, 5.068, 5.068]}, "LDA": {"a_b_c_A": [5.098, 5.026, 5.027]}, "gap_eV": {"r²SCAN+rVV10": 4.49, "r²SCAN": 4.52, "PBEsol": 4.03, "LDA": 4.0, "HSE06": 5.64}, "last_filled_and_first_empty_levels'_shifts_from_the_polar_phase_eV": {"HSE06": [-0.06, 0.47]}, "lowest_sites_found": [{"what": "anion vacancy", "bonded_sites": ["Ca", "Hf", "Hf", "Zr"], "nearest_dopant_A": 2.1}]}, "non-polar orthorhombic (Pbcn)": {"search": "PET-MAD relaxed 91 starts, of which 85 kept this phase, and r²SCAN+rVV10 refined 8.", "not_found": "In r²SCAN+rVV10 it relaxed to a structure nearer to the polar phase. It ended 0.09 Å rms from the pure polar phase, with 0 atoms over 0.7 Å from its sites, and 6% of the way to the antipolar phase. That end lies at +0.8 meV per formula unit from the polar phase."}}, "r²SCAN+rVV10_structure_of_the_polar_phase": {"cell_A": [[10.506, 0.0, 0.0], [0.0, 10.09, 0.0], [0.0, 0.0, 10.167]], "fractional_positions": {"Ca": "0.0115 0.0078 0.0058", "Hf": "0.0176 0.0100 0.4979; 0.9852 0.2404 0.7501; 0.0184 0.5051 0.4972; 0.9854 0.7412 0.2537; 0.2668 0.2407 0.4997; 0.2696 0.7433 0.4999; 0.4829 0.2421 0.2501; 0.4843 0.2407 0.7493; 0.5114 0.5050 0.0017; 0.5169 0.5081 0.5021; 0.4828 0.7413 0.2514; 0.7368 0.0122 0.7470; 0.7666 0.2421 0.9992; 0.7680 0.2414 0.4999; 0.7480 0.7376 0.0115", "Zr": "0.9861 0.2412 0.2479; 0.0143 0.5127 0.0020; 0.9911 0.7346 0.7327; 0.2333 0.0093 0.2506; 0.2322 0.0102 0.7506; 0.2627 0.2397 0.9982; 0.2355 0.5096 0.2488; 0.2354 0.5058 0.7513; 0.2662 0.7444 0.9989; 0.5169 0.0106 0.9992; 0.5173 0.0109 0.4985; 0.4852 0.7425 0.7495; 0.7375 0.0134 0.2455; 0.7345 0.5053 0.2540; 0.7353 0.5073 0.7542; 0.7645 0.7437 0.5016", "O": "0.1364 0.1493 0.1299; 0.1178 0.1463 0.3773; 0.1326 0.1445 0.6224; 0.1239 0.1566 0.8693; 0.0655 0.4147 0.1803; 0.1837 0.4091 0.4300; 0.0669 0.4102 0.6779; 0.1844 0.4158 0.9347; 0.1322 0.6494 0.1250; 0.1178 0.6449 0.3759; 0.1363 0.6432 0.6214; 0.1110 0.6458 0.8724; 0.0727 0.9070 0.2011; 0.1875 0.9133 0.4399; 0.0632 0.9118 0.6811; 0.1812 0.9009 0.9199; 0.3859 0.1062 0.1243; 0.3683 0.1084 0.3753; 0.3850 0.1077 0.6243; 0.3689 0.1041 0.8744; 0.3181 0.3414 0.1811; 0.4338 0.3416 0.4310; 0.3173 0.3394 0.6796; 0.4331 0.3404 0.9266; 0.3842 0.6055 0.1263; 0.3676 0.6071 0.3759; 0.3853 0.6057 0.6247; 0.3647 0.6069 0.8758; 0.3221 0.8421 0.1784; 0.4350 0.8420 0.4277; 0.3184 0.8402 0.6783; 0.4386 0.8411 0.9296; 0.6315 0.1473 0.1236; 0.6189 0.1466 0.3732; 0.6344 0.1470 0.6241; 0.6164 0.1445 0.8739; 0.5655 0.4088 0.1803; 0.6827 0.4095 0.4326; 0.5677 0.4110 0.6829; 0.6839 0.4143 0.9337; 0.6286 0.6415 0.1315; 0.6147 0.6454 0.3793; 0.6365 0.6433 0.6297; 0.6109 0.6425 0.8808; 0.5758 0.9035 0.1738; 0.6857 0.9107 0.4265; 0.5702 0.9105 0.6783; 0.6994 0.9102 0.9266; 0.8753 0.1176 0.1287; 0.8692 0.1052 0.3762; 0.8847 0.1066 0.6228; 0.8617 0.1159 0.8687; 0.8182 0.3466 0.1756; 0.9314 0.3419 0.4279; 0.8161 0.3418 0.6771; 0.9286 0.3527 0.9213; 0.8789 0.6093 0.1255; 0.8665 0.6074 0.3766; 0.8857 0.6012 0.6243; 0.8664 0.6441 0.8783; 0.8300 0.8495 0.1621; 0.9345 0.8387 0.4331; 0.8216 0.8424 0.6824"}}, "run_times": ["one phase's search with PET-MAD, and its r²SCAN+rVV10 relaxations in our DFT code, 5 runs (95 atoms): 426 to 1,090 s each on 4 vCPUs (AMD EPYC).", "one phase's search with PET-MAD, and its r²SCAN+rVV10 relaxations in our DFT code, 5 runs (95 atoms): 590 to 1,316 s each on 8 vCPUs (AMD EPYC).", "tighter r²SCAN+rVV10 relaxations of the phases in our DFT code, 4 runs (95 atoms): 95 to 121 s each on 8 vCPUs (Intel Xeon).", "r²SCAN+rVV10 single points in our DFT code, with a search for lower electronic states and Bader charges (95 atoms): 1,032 s on 8 vCPUs (AMD EPYC).", "the phases, bands and saddle relaxed again in r²SCAN, in our DFT code, with steps from PET-MAD (95 atoms): 2,212 s on 4 vCPUs (AMD EPYC).", "tighter r²SCAN relaxations of the phases in our DFT code (95 atoms): 418 s on 8 vCPUs (Intel Xeon).", "r²SCAN single points in our DFT code, with a search for lower electronic states (95 atoms): 476 s on 8 vCPUs (AMD EPYC).", "the phases, bands and saddle relaxed again in PBEsol, in our DFT code, with steps from PET-MAD (95 atoms): 2,226 s on 4 vCPUs (AMD EPYC).", "tighter PBEsol relaxations of the phases in our DFT code (95 atoms): 388 s on 8 vCPUs (Intel Xeon).", "PBEsol single points in our DFT code, with a search for lower electronic states (95 atoms): 117 s on 8 vCPUs (AMD EPYC).", "the phases, bands and saddle relaxed again in LDA, in our DFT code, with steps from PET-MAD (95 atoms): 2,680 s on 4 vCPUs (AMD EPYC).", "tighter LDA relaxations of the phases in our DFT code (95 atoms): 173 s on 8 vCPUs (Intel Xeon).", "LDA single points in our DFT code, with a search for lower electronic states (95 atoms): 114 s on 8 vCPUs (AMD EPYC).", "HSE06 single points in our DFT code, with a search for lower electronic states (95 atoms): 72 s on one H200.", "r²SCAN+rVV10 single points in our DFT code, with a search for lower electronic states (95 atoms): 107 s on 16 vCPUs (Intel Xeon).", "HSE06 single points in our DFT code, with a search for lower electronic states (95 atoms): 73 s on one H100."]}